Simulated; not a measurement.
{"formula": "Y2Fe5B4", "space_group": "Fmmm", "property": "magnetic moments under pressure", "method": {"name": "r²SCAN, from cells of slightly less and more volume with the shape and atoms relaxed, at 0 K", "program": "dft", "known_error": "In our tests of r²SCAN on three strongly magnetic metals, the net moment's fall with pressure was within 12% of the measured one in two of them, but three times too small in YFe₂, and in 29 crystals whose d ln m/d ln V was 1 or more, another meta-GGA found no magnetic order in half, and typically differed by a factor of two in the rest."}, "notes": ["The remaining notes are on the crystal's structure and ground state.", "r²SCAN puts the magnetic metals Cr, Fe and Co too low in energy beside many of their compounds, so one that has been made can seem unstable, most of all where that element is among its competing phases.", "r²SCAN can give a metal moments that are too large, or that the real one lacks, and can choose the wrong order."], "caution": "The crystal's structure or ground state is in some doubt; see the notes after the results.", "values": {"log_moment_slope_with_log_volume": 1.63, "hydrostatic_bulk_modulus_GPa": 160}, "structure": {"cell": {"a": 5.105, "b": 9.426, "c": 10.877}, "sites": [["Y", "8i", 0, 0, 0.3504], ["Fe", "4a", 0, 0, 0], ["Fe", "8e", 0.25, 0.25, 0], ["Fe", "8f", 0.25, 0.25, 0.25], ["B", "16m", 0, 0.1577, 0.1356]], "relaxed_in": "r²SCAN", "starting_structure": "a calculated one from the Open Quantum Materials Database"}, "ground_state": {"method": "r²SCAN", "program": "dft", "energy_above_hull_meV_per_atom": 55, "magnetic_order": "ferrimagnetic", "kind_of_order_is_decided_in_this_method": false}, "notes_on_the_results": {"notes": ["With 2% less and more volume (steps of 0.02 in ln V), and the shape and atoms relaxed, in the same magnetic order, the pressure changes by +3.32 and −3.07 GPa, which is a bulk modulus of 160 GPa. Each 1% of volume changes a by 0.29%, b by 0.44% and c by 0.28%.", "The integral of the spin density's size, which is 0.89 μB per atom, changes by −3.30% when squeezed and by +3.23% when stretched, so d ln m/d ln V is 1.63. The net moment changes by −0.047 and +0.036 μB per formula unit.", "The remaining notes are on the crystal's structure and ground state.", "The magnetic order is undecided, since the lowest states are too close to rank with confidence."]}, "run_times": {"this_property": ["r²SCAN relaxation in a fixed cell, 6 runs (11 atoms, 768 k-points, spin-polarised): from 29 s (2 steps) to 46 s (4 steps) on 16 vCPUs (AMD EPYC), summing to 3.5 min."]}}